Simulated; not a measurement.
{"formula": "LiNbTe3O12", "space_group": "P2", "property": "spin–orbit splittings at the band edges", "method": {"name": "r²SCAN with spin–orbit coupling", "program": "dft", "known_error": "In our tests on 11 semiconductors with no atom heavier than tellurium, r²SCAN's split-off energies were typically 5% under the measured ones (in Carrier and Wei, arXiv:cond-mat/0403409), while its gaps are usually too narrow, and its spin splittings have had only one test against measurement (Sakano et al., arXiv:1205.3005)."}, "notes": ["The bands, and so the gap, were made self-consistent with spin–orbit coupling, with no atom moved.", "The remaining notes are on the crystal's structure and ground state.", "The gap in r²SCAN is typically 20 to 30% too narrow, by our tests."], "structure": {"cell": {"a": 4.897, "b": 8.423, "c": 5.219, "beta": 91.99}, "sites": [["Li", "1a", 0, 0.0044, 0], ["Nb", "1d", 0.5, 0.0982, 0.5], ["Te", "1a", 0, 0.5943, 0], ["Te", "1b", 0, 0.7758, 0.5], ["Te", "1c", 0.5, 0.2855, 0], ["O", "2e", 0.2021, 0.767, 0.8271], ["O", "2e", 0.2097, 0.6142, 0.3206], ["O", "2e", 0.2339, 0.9378, 0.3818], ["O", "2e", 0.2506, 0.4468, 0.8642], ["O", "2e", 0.2836, 0.1239, 0.8209], ["O", "2e", 0.2999, 0.2648, 0.3004]], "relaxed_in": "r²SCAN", "starting_structure": "a calculated one from the Materials Project"}, "values": {"r²SCAN_gap_without_the_coupling_eV": 2.56, "r²SCAN_gap_with_the_coupling_eV": 2.57, "valence_top_at": "Γ", "conduction_bottom_at": "Γ", "valence_spin_splitting_meV": 0, "valence_spin_splitting_coefficient_α_eV_Å": "under 0.05", "conduction_spin_splitting_meV": 0, "conduction_spin_splitting_coefficient_α_eV_Å": "under 0.05"}, "ground_state": {"method": "r²SCAN", "program": "dft", "energy_above_hull_meV_per_atom": 33, "magnetic_order": "none"}, "notes_on_the_results": {"notes": ["Without the coupling, neither edge is a threefold level that lies clear of the other bands, so no split-off energy is given.", "Spins at the valence edge: the band's two branches lie within 1 meV of each other. Near Γ they have no splitting that is linear in k, or one with a coefficient under 0.05 eV Å. The fit gives about 0.006, which is too small to be resolved here.", "Spins at the conduction edge: the band's two branches lie within 1 meV of each other. Near Γ they have no splitting that is linear in k, or one with a coefficient under 0.05 eV Å. The fit gives about 0.032, which is too small to be resolved here.", "The remaining notes are on the crystal's structure and ground state.", "Another structure of this formula, one from the Materials Project in space group P1, lies 27 meV per atom below the crystal."]}, "run_times": {"this_property": ["r²SCAN+SOC single point with band energies (17 atoms, 48 k-points, with a search for the band edges over many further k-points): 68 s on 16 vCPUs (Intel Xeon)."]}}